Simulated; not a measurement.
{"formula": "Na2LiInI6", "space_group": "R3", "property": "electric field gradients and quadrupole couplings", "method": {"name": "r²SCAN+rVV10", "program": "dft", "known_error": "In our tests on 74 crystals, 83 quadrupole couplings of various elements lay typically 10% from the measured ones, and within 25% four times in five, though small ones can be far off."}, "notes": ["The gradients are for atoms at rest. Vzz is the tensor's principal value of largest size. A coupling is the size of eQVzz/h, for the isotope's tabulated quadrupole moment Q (Stone, IAEA, INDC(NDS)-0833, 2021). A site's number counts its element's sites in the structure's order.", "Spin–orbit coupling is left out, which can move the gradients at and beside In and I. In our tests it moved some heavy elements' by next to nothing, and Bi's in Bi₂Se₃ by over half.", "The remaining notes are on the crystal's structure and ground state.", "The gap of a halide in r²SCAN+rVV10 is typically 25 to 35% too narrow, by our tests.", "With spin–orbit coupling a gap in r²SCAN+rVV10 is usually too narrow, so it needn't be nearer the real one than the gap without."], "values": {"sites": {"Na1": {"Vzz_1e21_V_per_m2": 0.038, "asymmetry": 0.0, "isotope": "23Na", "quadrupole_coupling_size_MHz": 0.096, "highest_NQR_line_MHz": 0.048}, "Na2": {"Vzz_1e21_V_per_m2": -0.04, "asymmetry": 0.0, "isotope": "23Na", "quadrupole_coupling_size_MHz": 0.102, "highest_NQR_line_MHz": 0.051}, "Li": {"Vzz_1e21_V_per_m2": 0.009, "asymmetry": 0.0, "isotope": "7Li", "quadrupole_coupling_size_MHz": 0.0085, "highest_NQR_line_MHz": 0.0042}, "In": {"Vzz_1e21_V_per_m2": -0.35, "asymmetry": 0.0, "isotope": "115In", "quadrupole_coupling_size_MHz": 6.59, "highest_NQR_line_MHz": 1.1}, "I1": {"Vzz_1e21_V_per_m2": 36.0, "asymmetry": 0.12, "Vzz_axis": "towards a neighbouring In", "isotope": "127I", "quadrupole_coupling_size_MHz": 599, "highest_NQR_line_MHz": 179}, "I2": {"Vzz_1e21_V_per_m2": 32.2, "asymmetry": 0.27, "Vzz_axis": "towards a neighbouring In", "isotope": "127I", "quadrupole_coupling_size_MHz": 535, "highest_NQR_line_MHz": 158}}}, "structure": {"cell": {"a": 7.503, "c": 21.883}, "sites": [["Na", "3a", 0, 0, 0], ["Na", "3a", 0, 0, 0.5004], ["Li", "3a", 0, 0, 0.6672], ["In", "3a", 0, 0, 0.3264], ["I", "9b", 0.0119, 0.3459, 0.9173], ["I", "9b", 0.007, 0.648, 0.0736]], "relaxed_in": "r²SCAN+rVV10", "starting_structure": "a calculated one from the Alexandria database"}, "ground_state": {"method": "r²SCAN+rVV10", "program": "dft", "energy_above_hull_meV_per_atom": 19, "magnetic_order": "none"}, "notes_on_the_results": {"notes": ["By Löwdin's projections, I1's p orbital along the axis of Vzz holds 1.62 electrons, and the two across it 1.91 each on average; I2's p orbital along the axis of Vzz holds 1.63 electrons, and the two across it 1.91 each on average. These counts move charge from anions to cations, so they compare only between sites with like neighbours, and to about 0.03 electron. In our tests such counts followed large changes of a gradient, but not always those of about 10%."]}, "run_times": {"this_property": ["r²SCAN+rVV10 single point with electric field gradients (10 atoms, 100 k-points): 51 s on 4 vCPUs (Intel Xeon).", "r²SCAN+rVV10 single point (10 atoms, 100 k-points): 65 s on 4 vCPUs (Intel Xeon).", "Together these used 7.7 vCPU-minutes."]}}